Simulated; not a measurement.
{"formula": "TlAgS", "space_group": "Pnma", "property": "infrared spectrum", "method": {"name": "r²SCAN, from the harmonic vibrations at Γ and the Born charges", "program": "dft", "known_error": "In our tests of r²SCAN on 200 measured infrared and Raman lines of 41 crystals, half of the frequencies were within 1.6% and nine in ten within 7%, soft ones worst, but no intensity was compared with a measurement."}, "notes": ["By symmetry, the optical modes are 6Ag + 3B1g + 6B2g + 3B3g, seen in Raman spectra alone; 5B1u + 2B2u + 5B3u, seen in infrared spectra alone; and 3Au, seen in neither.", "Only a few kinds of bond are examined in naming a mode's motion, so it may also stretch others.", "The lines are at their harmonic, transverse frequencies. Stability away from Γ wasn't calculated. Intensities are areas, averaged over directions and for a mole of the formula as it's written. A relative one has the largest as 100, and is null where symmetry forbids the line. Brackets give the direction of the field that is absorbed. Only the main shares of the kinetic energy are given.", "The values leave out spin–orbit coupling.", "The remaining notes are on the crystal's structure and ground state.", "r²SCAN puts Cu's and Ag's filled d levels too high, so such a compound's gap is typically 0.6 to 1.1 eV too narrow, and can close."], "caution": "Some of these results are doubtful; see the notes after them.", "structure": {"cell": {"a": 9.235, "b": 4.4, "c": 7.181}, "sites": [["Tl", "4c", -0.0011, 0.25, 0.2279], ["Ag", "4c", 0.2349, 0.25, 0.5721], ["S", "4c", 0.3053, 0.25, 0.9105]], "relaxed_in": "r²SCAN", "starting_structure": "a calculated one from the Materials Project"}, "values": {"infrared_active_lines": 12, "strongest_line_cm-1": 208, "its_intensity_km_per_mol": 360, "total_intensity_km_per_mol": 1005, "highest_polar_longitudinal_frequency_cm-1": 265, "lines": [{"frequency_cm-1": 25, "symmetry": "Au", "relative_intensity": null, "raman_active": false, "kinetic_energy": "Tl 81%, Ag 16%"}, {"frequency_cm-1": 27, "symmetry": "Ag", "relative_intensity": null, "raman_active": true, "kinetic_energy": "Tl 57%, Ag 42%"}, {"frequency_cm-1": 32, "symmetry": "B1g", "relative_intensity": null, "raman_active": true, "kinetic_energy": "Tl 74%, Ag 23%"}, {"frequency_cm-1": 33, "symmetry": "B3u (∥ a)", "relative_intensity": 2, "raman_active": false, "kinetic_energy": "Tl 98%"}, {"frequency_cm-1": 33, "symmetry": "B3g", "relative_intensity": null, "raman_active": true, "kinetic_energy": "Tl 90%"}, {"frequency_cm-1": 35, "symmetry": "B2g", "relative_intensity": null, "raman_active": true, "kinetic_energy": "Tl 76%, Ag 24%"}, {"frequency_cm-1": 37, "symmetry": "Ag", "relative_intensity": null, "raman_active": true, "kinetic_energy": "Tl 75%, Ag 18%"}, {"frequency_cm-1": 43, "symmetry": "B1g", "relative_intensity": null, "raman_active": true, "kinetic_energy": "Ag 62%, Tl 26%"}, {"frequency_cm-1": 43, "symmetry": "B1u (∥ c)", "relative_intensity": 1, "raman_active": false, "kinetic_energy": "Ag 96%"}, {"frequency_cm-1": 43, "symmetry": "Au", "relative_intensity": null, "raman_active": false, "kinetic_energy": "Ag 70%, Tl 19%"}, {"frequency_cm-1": 46, "symmetry": "B2u (∥ b)", "relative_intensity": 12, "raman_active": false, "kinetic_energy": "Ag 48%, Tl 41%"}, {"frequency_cm-1": 47, "symmetry": "B2g", "relative_intensity": null, "raman_active": true, "kinetic_energy": "Ag 55%, Tl 43%"}, {"frequency_cm-1": 50, "symmetry": "B3g", "relative_intensity": null, "raman_active": true, "kinetic_energy": "Ag 75%, S 15%"}, {"frequency_cm-1": 51, "symmetry": "Ag", "relative_intensity": null, "raman_active": true, "kinetic_energy": "Ag 68%, Tl 19%"}, {"frequency_cm-1": 53, "symmetry": "B2g", "relative_intensity": null, "raman_active": true, "kinetic_energy": "Tl 66%, Ag 32%"}, {"frequency_cm-1": 55, "symmetry": "B1u (∥ c)", "relative_intensity": 8, "raman_active": false, "kinetic_energy": "Tl 48%, Ag 43%"}, {"frequency_cm-1": 56, "symmetry": "B3u (∥ a)", "relative_intensity": 0, "raman_active": false, "kinetic_energy": "Ag 70%, Tl 28%"}, {"frequency_cm-1": 63, "symmetry": "Ag", "relative_intensity": null, "raman_active": true, "kinetic_energy": "Ag 53%, Tl 41%"}, {"frequency_cm-1": 65, "symmetry": "B1u (∥ c)", "relative_intensity": 0, "raman_active": false, "kinetic_energy": "Tl 84%"}, {"frequency_cm-1": 83, "symmetry": "B3u (∥ a)", "relative_intensity": 41, "raman_active": false, "kinetic_energy": "S 59%, Ag 26%"}, {"frequency_cm-1": 103, "symmetry": "B2g", "relative_intensity": null, "raman_active": true, "kinetic_energy": "Ag 82%"}, {"frequency_cm-1": 104, "symmetry": "Ag", "relative_intensity": null, "raman_active": true, "kinetic_energy": "S 90%"}, {"frequency_cm-1": 110, "symmetry": "B3u (∥ a)", "relative_intensity": 22, "raman_active": false, "kinetic_energy": "Ag 69%, S 30%"}, {"frequency_cm-1": 123, "symmetry": "B1u (∥ c)", "relative_intensity": 1, "raman_active": false, "kinetic_energy": "S 92%"}, {"frequency_cm-1": 156, "symmetry": "B2g", "relative_intensity": null, "raman_active": true, "kinetic_energy": "S 95%"}, {"frequency_cm-1": 200, "symmetry": "B1u (∥ c)", "relative_intensity": 91, "raman_active": false, "kinetic_energy": "S 79%, Ag 20%", "motion": "stretches Ag–S"}, {"frequency_cm-1": 206, "symmetry": "Ag", "relative_intensity": null, "raman_active": true, "kinetic_energy": "S 83%, Ag 17%", "motion": "stretches Ag–S"}, {"frequency_cm-1": 208, "symmetry": "B2u (∥ b)", "relative_intensity": 100, "raman_active": false, "kinetic_energy": "S 79%, Ag 21%", "motion": "stretches Ag–S"}, {"frequency_cm-1": 218, "symmetry": "B3g", "relative_intensity": null, "raman_active": true, "kinetic_energy": "S 83%, Ag 17%", "motion": "stretches Ag–S"}, {"frequency_cm-1": 248, "symmetry": "B1g", "relative_intensity": null, "raman_active": true, "kinetic_energy": "S 85%, Ag 15%", "motion": "stretches Ag–S"}, {"frequency_cm-1": 255, "symmetry": "Au", "relative_intensity": null, "raman_active": false, "kinetic_energy": "S 86%", "motion": "stretches Ag–S"}, {"frequency_cm-1": 258, "symmetry": "B2g", "relative_intensity": null, "raman_active": true, "kinetic_energy": "S 97%", "motion": "stretches Ag–S"}, {"frequency_cm-1": 265, "symmetry": "B3u (∥ a)", "relative_intensity": 0, "raman_active": false, "kinetic_energy": "S 97%", "motion": "stretches Ag–S"}]}, "ground_state": {"method": "r²SCAN", "program": "dft", "energy_above_hull_meV_per_atom": 13, "magnetic_order": "none"}, "notes_on_the_results": {"notes": ["The second strongest line, at 200 cm⁻¹, is 91% as strong as the strongest, so a small error could make them change places.", "The Born charges, as means over directions and each element's atoms, are 2.18 for Tl, 0.93 for Ag and −3.11 for S. A line's dipole needn't follow from the mean Born charges, since their principal values run from −0.02 to 1.41 for Ag.", "The remaining notes are on the crystal's structure and ground state.", "The crystal's relaxation moved far from the starting structure."]}, "run_times": {"this_property": ["r²SCAN DFPT Γ-point phonons, permittivity and Born charges with their ground state (12 atoms, 144 k-points, further k-points of its own for the field's response): 2.1 min on 16 vCPUs (AMD EPYC)."]}}